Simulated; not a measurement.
{"formula": "Y4RuSe2", "space_group": "Cmcm", "property": "Mössbauer parameters", "of": {"nucleus": "99Ru"}, "method": {"name": "r²SCAN+rVV10", "program": "dft", "known_error": "In our tests its isomer shifts missed 11 measured ones by 0.06 mm/s on average, of a range of 1.9."}, "notes": ["The parameters are for atoms at rest. Velocities are for the γ ray of 89.4 keV. The coupling is eQVzz, for the excited level's tabulated quadrupole moment Q of +231 mb (Stone, IAEA, INDC(NDS)-0833, 2021).", "The isomer shift is against Ru metal, from the density at the nucleus by a straight line that is fitted to the measured shifts of 11 sites. Four of those are complex ions, which we calculated in salts of our own choice. We haven't compared this nucleus's calculated couplings with measured ones."], "structure": {"cell": {"a": 3.847, "b": 13.059, "c": 14.05}, "sites": [["Y", "4a", 0, 0, 0], ["Y", "4c", 0, 0.4512, 0.25], ["Y", "8f", 0, 0.2949, 0.6318], ["Ru", "4c", 0, 0.1007, 0.25], ["Se", "8f", 0, 0.3584, 0.0638]], "relaxed_in": "r²SCAN+rVV10", "starting_structure": "a calculated one from the Alexandria database"}, "values": {"sites": {"Ru": {"isomer_shift_mm_per_s": 0.09, "quadrupole_coupling_mm_per_s": -0.9, "Vzz_1e21_V_per_m2": -11.6, "asymmetry": 0.02, "Vzz_axis": "along c"}}}, "ground_state": {"method": "r²SCAN+rVV10", "program": "dft", "energy_above_hull_meV_per_atom": 75, "magnetic_order": "none"}, "notes_on_the_results": {"notes": ["By Löwdin's projections, Ru's d orbitals hold 7.56 electrons, and dxy + dx²−y² − (dxz + dyz)/2 − dz² is +0.08, with z along the axis of Vzz. These counts move charge from anions to cations, so they compare only between sites with like neighbours, and to about 0.03 electron. A positive imbalance makes Vzz more positive, but uneven p orbitals, which aren't counted, often outweigh it."]}, "run_times": {"this_property": ["r²SCAN+rVV10 single point with electric field gradients, 2 runs (14 atoms): 16 s (324 k-points) and 29 s (576 k-points) on 16 vCPUs (AMD EPYC).", "r²SCAN+rVV10 single point (14 atoms, 324 k-points): 35 s on 16 vCPUs (Intel Xeon).", "Together these used 21 vCPU-minutes."]}}